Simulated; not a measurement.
{"formula": "ScTiPdPt", "space_group": "F-43m", "property": "Bader charges", "method": {"name": "r²SCAN, with Bader's analysis of the density", "program": "our DFT code", "known_error": "In our tests on over 100 crystals, our DFT code's and VASP's mean charges of an element differed by 0.01 e in the median, and by about 0.3 e at most, in perchlorates, where our DFT code's match a calculation with all the electrons."}, "notes": ["A Bader charge is not an oxidation state: in a salt it's usually smaller, and in an alloy it also counts how the atoms share the space.", "Our own script averages the atoms' charges, and gives any maximum of the density on a bond between two like atoms of a non-metal or metalloid to those atoms.", "Electrons between the atoms, as in an electride, count as an atom's unless the density has a maximum there.", "The values leave out spin–orbit coupling."], "values": {"mean_charges_e": {"Sc": 1.65, "Ti": 1.48, "Pd": -1.21, "Pt": -1.91}, "mean_basin_volumes_Å3": {"Sc": 9.9, "Ti": 10.5, "Pd": 21.1, "Pt": 25.3}}, "structure": {"cell": {"a": 6.441}, "sites": [["Sc", "4a", 0, 0, 0], ["Ti", "4b", 0.5, 0.5, 0.5], ["Pd", "4c", 0.25, 0.25, 0.25], ["Pt", "4d", 0.75, 0.75, 0.75]], "relaxed_in": "r²SCAN", "starting_structure": "a calculated one from the Alexandria database"}, "ground_state": {"method": "r²SCAN", "program": "our DFT code", "energy_above_hull_meV_per_atom": 106, "magnetic_order": "none"}, "run_times": {"this_property": ["Our DFT code, r²SCAN single point with Bader charges (4 atoms, 15×15×15 k-mesh): 27 s on 4 vCPUs (Intel Xeon)."]}}